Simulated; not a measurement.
{"subject": "Segregation of C as an interstitial to the coincidence interface of Si-terminated CoSi2(111) with β-Si3N4(0001)", "series": ["Guests as interstitials at the coincidence interface of Si-terminated CoSi2(111) with β-Si3N4(0001), in which the guest changes", "C as an interstitial at the interfaces of CoSi2 (fluorite), in which the other material or the faces that meet changes"], "method": "Plane-wave PAW r²SCAN, at a cutoff of 510 eV, with no spin–orbit coupling, zero-point energy or entropy. The periodic cell has 116 sites and one guest for every 0.49 nm² of the interface, 7.5 Å from its images. Its size is fixed, and its second interface, whose atoms are held, is 15.3 Å away across the CoSi2. The learned potential PET-MAD proposed forms at the interface from 61 starts. r²SCAN relaxed 6 of those forms, mostly the likeliest to be lowest. The perfect crystal, in a cell of 96 sites, was searched likewise. The potential also started the guest on the host's sites, with that atom pushed into a hole or onto the face, and in further holes. Forms that DFT found lower from those are included. Throughout, the perfect crystal included, the guest is an added atom. It may prefer another sort of site, which isn't compared here. A guest beside a vacancy wasn't tried, and a large one may lie lower there. Nor was it tried on the sites of the Si3N4 or inside that, where it may lie lower. Relaxations ran to 0.015 eV/Å, looser than the program's default, on 6 k-points with a Gaussian smearing of 0.25 eV. Each energy is a single point on 42 k-points, at a smearing of 0.15 eV, with a search for lower electronic states, extrapolated to no smearing. In those the program solves a few k-points and interpolates to the rest, which isn't its default, and the search's trials take a coarser mesh. The other cells' meshes are about as dense. The other methods are such single points on r²SCAN's lowest structures, scaled to their own volume of CoSi2: PBEsol (480 eV, lengths × 0.9993) and RPBE (480 eV, lengths × 1.0144). Neighbours are an element's atoms up to 1.25 times as far as its nearest. A segregation energy is a form's energy less that of the guest's lowest form in the perfect crystal, so a negative one means that the interface binds it. Whether the guest would dissolve or precipitate isn't tested.", "known_errors": "In our tests on 6 cases at interfaces, twice the area moved the lowest segregation energy by 0.04 eV on average (8% of the mean size, and at most 0.11 eV), and the change in the work of separation by 0.07 eV on average (8% of the mean size, and at most 0.18 eV). Harder searches on other potentials found a form over 0.05 eV lower, in the bulk or at the interface, in none of 20 random cases, and on the faces in 4 of 20. None of those tests had a compound wire or SiO2. An added guest in a conducting compound has many forms. ", "lab_check": "Too few measurements could be compared to pass or fail our segregation energies at interfaces. Against the only one, a loosely measured enthalpy at Al's interface with Al₂O₃, r²SCAN bound the guest too weakly, by 57% of the measured size.", "clean_interface": {"method": "r²SCAN", "surface_cells_of_wire_and_partner": [4, 1], "angle_between_their_shortest_lattice_vectors_deg": 0.0, "wire_strain_percent": 0, "partner_principal_strains_percent": [-1.2, -1.2], "wire_thickness_A": 15.3, "partner_thickness_A": 11.9, "wire_atoms_in_a_full_layer": 12, "wire_atoms_added_at_the_interface": 0, "wires_outer_layers": [{"atoms": 12, "spacing_from_the_partners_first_layer_A": 2.38}], "pairs_across_the_interface": {"Co-N": {"shortest_A": 2.93}, "Co-Si": {"shortest_A": 2.3, "within_2.84_A": {"pairs_per_nm2": 6.1, "mean_A": 2.3}}, "Si-N": {"shortest_A": 1.77, "within_2.18_A": {"pairs_per_nm2": 8.2, "mean_A": 1.8}}, "Si-Si": {"shortest_A": 2.6, "within_2.66_A": {"pairs_per_nm2": 6.1, "mean_A": 2.6}}}, "a_layer_of_the_wire": "It has 3 planes, over which its values are means. The outermost plane is 1.64 Å from the partner's first layer.", "work_of_separation_J_m2": 3.08, "work_of_parting_one_layer_within_the_wire_J_m2": 3.13, "found_by": "learned potentials' searches over translations and the number of the wire's formula units, with the lowest forms relaxed in r²SCAN. The orientation and termination were chosen, and the interface was kept sharp."}, "doubts": ["Some of these results are doubtful; see the notes after them."], "in_the_perfect_crystal": [{"form": "on a site of Co, whose atom it has pushed into a hole", "r²SCAN": {"site_without_the_guest": {"neighbours": "8 Si at a mean 2.30 Å", "Voronoi_volume_A3": 10.6}, "guest_to_the_pushed_atom_A": 4.67, "guest_to_neighbours_A": {"Si": [2.11, 2.12, 2.13, 2.13, 2.23, 2.56, 2.57, 2.62]}, "guest_Voronoi_volume_A3": 10.4, "largest_move_of_the_host_but_for_the_pushed_atom_A": 0.26, "guest_Bader_charge_e": -2.26, "guest_Hirshfeld_moment_muB": 0.0}, "PBEsol": {"guest_Hirshfeld_moment_muB": 0.0}, "RPBE": {"guest_Hirshfeld_moment_muB": 0.0}}, {"form": "interstitial", "r²SCAN": {"nearest_site_of_the_clean_cell_A": 1.33, "guest_to_neighbours_A": {"Si": [1.74, 1.74], "Co": [1.81, 1.82]}, "guest_Voronoi_volume_A3": 10.2, "largest_move_of_the_host_A": 0.41, "guest_Bader_charge_e": -2.05, "guest_Hirshfeld_moment_muB": 0.0, "above_the_lowest_eV": 0.9}}], "at_the_interface": [{"form": "interstitial, 0.7 Å from the plane", "such_places_per_nm2": 6.13, "r²SCAN": {"nearest_site_of_the_clean_cell_A": 1.41, "guest_to_neighbours_A": {"Si": [1.76, 1.85, 2.04], "Co": [2.02, 2.24]}, "guest_Voronoi_volume_A3": 9.9, "largest_move_of_the_host_A": 0.6, "guest_Bader_charge_e": -2.38, "guest_Hirshfeld_moment_muB": 0.0, "segregation_energy_eV": -0.91}, "PBEsol": {"guest_Hirshfeld_moment_muB": 0.0}, "RPBE": {"guest_Hirshfeld_moment_muB": 0.0}}, {"form": "interstitial, 1.2 Å from the plane", "such_places_per_nm2": 6.13, "r²SCAN": {"nearest_site_of_the_clean_cell_A": 1.31, "guest_to_neighbours_A": {"Co": [1.81, 2.17], "Si": [1.84, 1.95, 1.97]}, "guest_Voronoi_volume_A3": 10.3, "largest_move_of_the_host_A": 0.62, "guest_Bader_charge_e": -2.22, "guest_Hirshfeld_moment_muB": 0.0, "segregation_energy_eV": -0.8}}, {"form": "interstitial, 1.6 Å from the plane", "such_places_per_nm2": 6.13, "r²SCAN": {"nearest_site_of_the_clean_cell_A": 1.27, "guest_to_neighbours_A": {"Si": [1.78, 1.98, 1.98], "Co": [1.82, 2.09]}, "guest_Voronoi_volume_A3": 10.9, "largest_move_of_the_host_A": 0.56, "guest_Bader_charge_e": -2.26, "guest_Hirshfeld_moment_muB": 0.0, "segregation_energy_eV": -0.57}}, {"form": "interstitial, 1.7 Å from the plane", "such_places_per_nm2": 6.13, "r²SCAN": {"nearest_site_of_the_clean_cell_A": 1.13, "guest_to_neighbours_A": {"Si": [1.81, 1.89, 1.9], "Co": [1.99, 2.08]}, "guest_Voronoi_volume_A3": 10.0, "largest_move_of_the_host_A": 0.73, "guest_Bader_charge_e": -2.41, "guest_Hirshfeld_moment_muB": 0.0, "segregation_energy_eV": -0.3}}, {"form": "interstitial, 0.4 Å from the plane", "such_places_per_nm2": 6.13, "r²SCAN": {"nearest_site_of_the_clean_cell_A": 1.24, "guest_to_neighbours_A": {"Si": [1.77, 1.77, 1.92], "Co": [1.92]}, "guest_Voronoi_volume_A3": 10.6, "largest_move_of_the_host_A": 0.7, "guest_Bader_charge_e": -2.5, "guest_Hirshfeld_moment_muB": 0.0, "segregation_energy_eV": 0.38}}], "lowest_form": {"segregation_energy_eV": {"r²SCAN": -0.91, "PBEsol": -0.63, "RPBE": -0.92}, "agreement": "The methods agree on the sign. In r²SCAN, PBEsol and RPBE the interface binds the guest. They span 0.29 eV, or 32% of the largest."}, "cohesion": {"method": "The cell is parted between its two materials by 13 Å of vacuum, with a dipole correction, and relaxed. The change in the work of separation is the guest's energy on the faces less that in its lowest form at the interface (Rice and Wang's measure), so a positive one strengthens it and a negative one embrittles it. This is ideal brittle parting, with no plasticity, and it matters only as far as the guest gathers there. r²SCAN relaxed 5 of the potential's forms on the faces. The two materials stay joined at the cell's second interface.", "lab_check": "This sort missed its lab check, of the sign of a guest's effect on adhesion. With the guest in the lowest form that counted on either face, r²SCAN (in some cases r²SCAN+rVV10) had the right sign in 12 of 13 cases where it lowers a measured adhesion, and in 6 of 11 where it raises one (3 of 11 before we found values on oxides' faces unsound, and stopped counting them). With the guest kept on the wire's face those were 9 of 13 and 9 of 11. Most of the measurements are loose, and a bare face can be far more reactive than a real one.", "doubts": ["Some of these results are doubtful; see the notes after them."], "with_the_guest_on_the_face_of_the_wire": {"form": "added, 0.2 Å beneath the outermost plane of the face of CoSi2", "r²SCAN": {"guest_to_neighbours_A": {"Co": [1.78, 1.91], "Si": [1.81, 1.91]}, "largest_move_of_the_host_A": 1.05, "guest_Bader_charge_e": -1.79, "guest_Hirshfeld_moment_muB": 0.0, "change_in_work_function_eV": -0.44, "segregation_energy_eV": -0.61}, "PBEsol": {"guest_Hirshfeld_moment_muB": 0.0}, "RPBE": {"guest_Hirshfeld_moment_muB": 0.0}, "change_in_work_of_separation_eV_per_guest": {"r²SCAN": 0.3, "PBEsol": 0.22, "RPBE": 0.21}}, "with_the_guest_on_the_face_of_the_other_material": {"form": "added, 0.2 Å beyond the outermost plane of the face of Si3N4", "r²SCAN": {"guest_to_neighbours_A": {"N": [1.17]}, "largest_move_of_the_host_A": 1.31, "guest_Bader_charge_e": 0.69, "guest_Hirshfeld_moment_muB": 0.0, "change_in_work_function_eV": -0.81}, "PBEsol": {"guest_Hirshfeld_moment_muB": 0.0}, "RPBE": {"guest_Hirshfeld_moment_muB": 0.0}}, "notes_on_the_results": {"doubts": ["Relaxed again without the guest, the host of the form on the Si3N4 ends in another form, 0.19 eV below the clean parted cell in r²SCAN. The guest's energies there count from that host. If it takes that form only once the guest has gone, they're too high by as much.", "So its faces are metastable, and the value of a guest that disturbs them is unsure by up to about 0.8 eV.", "The bare Si3N4 is rough and soft. "]}}, "structure": {"about": "The lowest form at the interface, relaxed in r²SCAN, in Å, from the guest outwards. The interface is normal to z.", "cell": [[7.517, 0.0, 0.0], [-3.759, 6.51, 0.0], [3.759, -2.17, 27.273]], "atoms": "C 0.00 0.00 0.00; Si -1.73 0.25 0.09; Si 0.79 0.76 1.49; Co 0.77 1.32 -1.33; Si 0.91 -0.93 -1.57; Co -1.06 -1.79 -0.85; Si 2.66 0.32 -0.51; N 2.47 0.21 1.36; N -2.33 0.15 1.69; Si 0.86 -2.85 -0.04; N 0.11 0.33 3.01; N 0.94 2.50 1.47; N 1.17 -2.33 1.60; Si -1.16 2.52 -1.62; Si -1.47 -0.36 3.05; Si 2.71 -1.61 1.42; Si -2.94 -0.72 -1.72; Co 2.86 -1.90 -0.82; Co -3.12 1.61 -0.81; N -1.28 -2.05 2.92; Si -1.06 -1.79 -3.19; Si 0.89 1.53 -3.47; Co 0.84 -0.70 -3.86; Si 0.30 -2.70 3.00; Si -3.60 1.28 1.49; Si 2.73 -1.87 -3.17; Si -2.98 1.48 -3.18; Si 0.93 0.84 4.44; Co -1.07 2.50 -3.95; Si -1.07 0.34 -4.75; Co -2.95 -0.70 -3.95; N 3.51 -1.98 2.94; N -2.25 0.18 4.49; N 2.50 0.17 4.40; N 1.14 -2.23 4.44; N -3.67 2.12 3.00; N 1.08 2.55 4.41; Si 2.71 -1.53 4.40; Si 2.71 0.38 -4.76; Si 0.85 -2.86 -4.73; Si 4.59 -3.20 -0.14; Si -4.94 2.62 -1.76; Si -3.64 1.19 4.44; N 0.13 0.41 5.91; Si -1.44 -0.29 5.93; Si 0.79 -0.75 -6.23; N -1.24 -1.99 5.89; Si 4.84 -3.06 2.92; Si 0.34 -2.66 5.91; Co -4.78 2.60 -4.05; Si -1.10 2.49 -6.27; Si -2.98 -0.75 -6.28; Co -1.10 0.31 -7.03; N 3.51 -2.01 5.87; Si 4.56 -2.85 -4.77; N -3.60 2.14 5.89; Si 0.97 0.88 7.35; Co 2.65 0.32 -7.04; N -2.21 0.21 7.39; N 2.54 0.20 7.33; N 1.17 -2.21 7.36; N 1.14 2.59 7.35; Co 0.77 3.58 -7.05; Si 0.76 1.39 -7.80; Si 2.74 -1.51 7.33; Si -1.11 -1.85 -7.81; Si 4.90 -3.02 5.87; Si -3.61 1.22 7.36; Si -4.85 2.51 -6.32; Co -2.96 3.60 -7.02; Si 2.66 -1.84 -7.81; Si -2.98 1.41 -7.79; N 0.17 0.45 8.82; Si -1.39 -0.26 8.83; N -1.20 -1.96 8.83; Si 0.36 -2.64 8.83; Si -1.17 0.28 -9.32; N 3.53 -1.98 8.80; Si 2.62 0.28 -9.33; N -3.56 2.16 8.80; Si 0.76 3.52 -9.33; Co 0.72 1.31 -10.11; Si 1.02 0.93 10.24; Co -1.14 -1.90 -10.11; Si -3.00 3.57 -9.31; N -2.16 0.22 10.29; Si 4.93 -2.97 8.81; N 2.57 0.22 10.25; N 1.17 -2.19 10.29; Co 2.66 -1.88 -10.11; Co -3.05 1.41 -10.10; Si 2.72 -1.47 10.24; Si 0.74 -0.87 -10.86; Si 3.95 1.21 10.24; Si -1.14 2.44 -10.77; Si -2.99 -0.78 -10.87; N 0.23 0.51 11.69; Si -1.35 -0.13 11.80; N -1.19 -1.95 11.80; N 4.94 -3.87 10.29; Si 0.46 -2.71 11.80; Si -4.96 2.46 -10.87; N 3.49 -1.94 11.69; N -3.54 2.10 11.69; Si 0.61 1.16 -12.36; Si -1.19 -1.95 -12.45; Si 2.74 -1.94 -12.36; Si -3.16 1.45 -12.36; Si 4.84 -2.99 11.80; Co 0.80 -1.10 -13.21; Co -1.19 2.39 -13.03; Si 0.59 1.14 13.30; Co -2.92 -0.64 -13.21; Si 2.76 -1.94 13.30; Si -3.17 1.48 13.30; Co -5.22 2.41 -13.21; Si -4.95 0.22 -13.61"}, "notes_on_the_results": {"doubts": ["In a form that counts in the perfect crystal, the pushed Co atom lies 4.7 Å from the guest. So they're nearly two separate defects, which in our tests of CoSi2 gained nothing by parting further.", "This cell is only 7.5 Å wide, so its energies depend on the coverage. "]}, "run_times": ["relaxations with the learned potential PET-MAD, which propose the guest's sites, 4 runs (96 to 116 atoms): 113 to 520 s each on 16 vCPUs (AMD EPYC, Intel Xeon).", "r²SCAN relaxation, 31 runs (96 to 117 atoms): 70 to 1,820 s each on 8 vCPUs (AMD EPYC, Intel Xeon).", "r²SCAN single point, with a search for lower electronic states, in the DFT code, 9 runs (96 to 117 atoms): 339 to 1,376 s each on 8 vCPUs (AMD EPYC, Intel Xeon).", "PBEsol stresses of the perfect crystal, for its lattice, in the DFT code (3 atoms): 6 s on 16 vCPUs (AMD EPYC).", "PBEsol single point, with a search for lower electronic states, in the DFT code, 4 runs (96 to 117 atoms): 169 to 503 s each on 8 vCPUs (AMD EPYC).", "RPBE stresses of the perfect crystal, for its lattice, in the DFT code (3 atoms): 6 s on 16 vCPUs (AMD EPYC).", "RPBE single point, with a search for lower electronic states, in the DFT code, 4 runs (96 to 117 atoms): 225 to 569 s each on 8 vCPUs (AMD EPYC, Intel Xeon).", "r²SCAN single point, with a search for lower electronic states, in the DFT code, 3 runs (116 to 117 atoms): 40 to 58 s each on one H200.", "r²SCAN single point, with a search for lower electronic states, in the DFT code, 2 runs (116 to 117 atoms): 36 to 47 s each on one H100.", "r²SCAN single point, with a search for lower electronic states, in the DFT code (117 atoms): 1,963 s on 16 vCPUs (Intel Xeon).", "PBEsol single point, with a search for lower electronic states, in the DFT code, 2 runs (116 to 117 atoms): 25 to 26 s each on one H100.", "RPBE single point, with a search for lower electronic states, in the DFT code, 2 runs (116 to 117 atoms): 25 to 48 s each on one H100.", "PBEsol single point, with a search for lower electronic states, in the DFT code (117 atoms): 1,129 s on 16 vCPUs (Intel Xeon).", "PBEsol single point, with a search for lower electronic states, in the DFT code, 2 runs (116 to 117 atoms): 20 to 23 s each on one H200.", "RPBE single point, with a search for lower electronic states, in the DFT code (117 atoms): 696 s on 16 vCPUs (Intel Xeon).", "RPBE single point, with a search for lower electronic states, in the DFT code, 2 runs (116 to 117 atoms): 22 to 28 s each on one H200."]}